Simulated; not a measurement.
{"formula": "Ca2Pd3Sb", "space_group": "R-3m", "property": "plasma frequency and Fermi velocity", "method": {"name": "r²SCAN", "program": "The DFT code and BoltzTraP2 26.3.1", "known_error": "In our tests on 28 metals, its plasma frequencies missed the measured ones by 13% in the median and were mostly too high, most of all in the magnets Fe and FeSn, at 1.7 and 2.6 times the measured."}, "notes": ["BoltzTraP2 interpolated the bands from 489 irreducible k-points. The sums over the Fermi surface are at 300 K, without spin–orbit coupling. The plasma frequency is Drude's, unscreened. All electrons are taken to have one mean free path λ, which isn't calculated. Correlations that make electrons heavier are left out."], "structure": {"cell": {"a": 5.669, "c": 13.074}, "sites": [["Ca", "6c", 0, 0, 0.3746], ["Pd", "9d", 0.5, 0, 0.5], ["Sb", "3a", 0, 0, 0]], "relaxed_in": "r²SCAN", "starting_structure": "a calculated one from the Alexandria database"}, "values": {"plasma_frequency_eV": 4.69, "rms_fermi_velocity_1e5_m_per_s": 6.44, "resistivity_times_mean_free_path_1e-16_ohm_m2": 15.6, "lowest_plasma_frequency_eV": 3.92, "highest_plasma_frequency_eV": 5.93, "resistivity_times_mean_free_path_along_best_axis_1e-16_ohm_m2": 10.7, "resistivity_times_mean_free_path_along_worst_axis_1e-16_ohm_m2": 20.1}, "ground_state": {"method": "r²SCAN", "program": "dft", "energy_above_hull_meV_per_atom": 39, "magnetic_order": "none"}, "notes_on_the_results": {"notes": ["The plasma frequency is 3.92 eV in the ab plane and 5.93 along c, with a root mean square of 4.69. On their own k-mesh, these sums have 0.41 states per eV and atom at the Fermi level.", "The resistivity times λ is 20.1 × 10⁻¹⁶ Ω m² in the ab plane and 10.7 along c, with a harmonic mean of 15.6."]}, "run_times": {"this_property": ["r²SCAN single point with band energies, 2 runs (6 atoms, 7×7×7 k-mesh): 20 s (bands at 77 k-points) and 29 s (bands at 189 k-points) on 4 vCPUs (Intel Xeon).", "r²SCAN single point with band energies, 3 runs (6 atoms, 7×7×7 k-mesh): from 7 s (bands at 489 k-points) to 14 s (bands at 320 k-points) on 16 vCPUs, summing to 28 s.", "BoltzTraP2, band interpolation and Boltzmann transport, 3 runs (6 atoms): from 5 s (4 bands, 77 irreducible k-points) to 7 s (5 bands, 189 irreducible k-points) on 4 vCPUs (AMD EPYC), summing to 18 s.", "Together these used 12 vCPU-minutes."]}}